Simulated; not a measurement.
{"material": "P6₃/mmc PtSn(10-10) on P-3m1 NiTe₂(0001)", "family": "joints between two conductors", "design": {"substrate": "NiTe2", "film": "PtSn", "fit": 1}, "method": "One abrupt interface between two stoichiometric slabs in vacuum, at 0 K, with the film strained to the substrate. Indices are on the axes of each space group's standard setting. Each crystal was relaxed beforehand in r²SCAN+rVV10 in VASP. The learned potential PET-MAD ranked its faces and endings, and with D3 chose the arrangement, and but for magnetic metals and some other magnets set the film's thinning and inner displacements and each slab's far face, which DFT holds as they are. r²SCAN+rVV10 in our DFT code (PAW, 480 eV, dipole correction) relaxed up to 6 Å on each side of the interface, and the same atoms of each slab alone, for up to three pairs of endings. The values are those of the pair with the highest work of separation less the cost of its two cuts, which is the potential's less what the bare slabs gain in DFT.", "check_against_measurements": {"summary": "The works were compared with published values for 30 pairs. The 6 pairs of solid elements, whose values rest on estimated surface energies, were 0.27 J/m² off (root mean square), but the 24 of a metal on a carbide, nitride or boride, mostly measured as liquid drops and then raised by 28% (the median by which the solid metals' calculated surface energies exceed their liquids' measured surface tensions), were 1.3 J/m² too high on average, and their differences hardly beat predicting none (1.15 against 1.26 J/m²). The work functions of 41 faces, nearly all of elements, were 0.31 eV off, and 0.11 eV too low on average. Works between other compounds, and the distance, are unchecked. About a fifth of the library was added after this comparison: most of its magnets, ordered alloys and semimetals, every crystal of over 24 atoms, and those with Pr, Nd or a noble gas.", "properties": {"work of separation": {"bar": "missed, with an error in a change of 1.18 J/m², against a bar of 0.45 and 1.44 for predicting no change", "least_change_taken_as_resolved": "1.45 J/m²"}, "contact potential": {"bar": "missed, with an error in a change of 0.41 eV, against a bar of 0.30 and 0.82 for predicting no change", "least_change_taken_as_resolved": "0.45 eV"}}}, "warnings": ["Nothing tests how far the two crystals would react in time, or whether this interface could be grown. Other faces, endings or oxygen contents can give very different values."], "substrate": {"formula": "NiTe2", "space_group": "P-3m1", "lattice_lengths_A": [3.849, 3.849, 5.288], "face": "(0001)", "cells_in_the_ending": 1, "outer_planes_before_relaxing": "Te, Ni at 1.3 Å, Te at 2.6 Å", "on_the_relaxed_bare_face": "each element's outermost atom lies at a depth of 0.0 Å for Te and 1.3 Å for Ni", "bare_work_function_eV": 4.68}, "film": {"formula": "PtSn", "space_group": "P6_3/mmc", "lattice_lengths_A": [4.128, 4.128, 5.466], "face": "(10-10)", "cells_in_the_ending": 1, "outer_planes_before_relaxing": "Sn, Pt₂ at 1.2 Å, Sn at 2.4 Å", "on_the_relaxed_bare_face": "each element's outermost atom lies at a depth of 0.0 Å for Sn and 1.1 Å for Pt", "note": "The lattice lengths are the unstrained crystal's, and the bare levels the strained film's.", "bare_work_function_eV": 4.52}, "fit": "4 cells of PtSn(10-10) on 7 of NiTe₂(0001), with [1-21-3] along [1-100], in 89.8 Å² and 127 atoms; the film is strained by +2.5% and −2.9% in the plane and +0.2% along its normal", "values": {"work_of_separation_J_per_m2": 0.83, "shortest_distance_across_A": 2.86, "contact_potential_eV": -0.17}, "standard_errors": {}, "definitions": {"work_of_separation_J_per_m2": "The energy to part the interface into two relaxed slabs, with the film still strained.", "shortest_distance_across_A": "The shortest distance between an atom of the substrate and one of the film.", "contact_potential_eV": "The film's work function less the substrate's, on the bare faces that join."}, "search": ["the learned potential PET-MAD, with D3's dispersion, relaxed 32 placings, and has a work of separation of 0.83 J/m² for this one", "NiTe₂ ends, before relaxing and in one cell of its face, in Te, Ni at 1.3 Å, Te at 2.6 Å", "PtSn ends, before relaxing and in one cell of its face, in Sn, Pt₂ at 1.2 Å, Sn at 2.4 Å"], "other_endings": [], "bonding": "shortest distance across 2.86 Å (Sn–Te, the film's atom first); contacts within 1.17 times their covalent radii and 0.7 Å of both atoms' shortest: Sn–Te 4.5 per nm² at 2.86–2.95 Å, Pt–Te 2.2 per nm² at 2.97–3.05 Å", "structure": {"cell_A": [[0.0, 6.667, 0.0], [-13.472, -3.333, 0.0], [0.0, 0.0, 43.2]], "symbols": "Te Ni Te Te Ni Te Te Ni Te Te Ni Te Te Ni Te Te Ni Te Te Ni Te Te Ni Te Te Ni Te Te Ni Te Te Ni Te Te Ni Te Te Ni Te Te Ni Te Te Ni Te Te Ni Te Te Ni Te Te Ni Te Te Ni Te Te Ni Te Te Ni Te Sn Pt Pt Sn Sn Pt Pt Sn Sn Pt Pt Sn Sn Pt Pt Sn Sn Pt Pt Sn Sn Pt Pt Sn Sn Pt Pt Sn Sn Pt Pt Sn Sn Pt Pt Sn Sn Pt Pt Sn Sn Pt Pt Sn Sn Pt Pt Sn Sn Pt Pt Sn Sn Pt Pt Sn Sn Pt Pt Sn Sn Pt Pt Sn", "substrate_atoms": 63, "positions_from_the_learned_potential_A": [[-9.62, 1.11, 7.42], [-11.55, -0.01, 8.74], [-11.55, 2.22, 10.02], [-9.62, 1.11, 12.76], [-11.55, -0.0, 14.06], [-11.55, 2.22, 15.36], [-9.67, 1.13, 18.17], [-11.53, 0.03, 19.51], [-11.56, 2.25, 20.94], [-5.77, 1.11, 7.42], [-7.7, -0.01, 8.74], [-7.7, 2.22, 10.02], [-5.77, 1.11, 12.76], [-7.7, -0.0, 14.06], [-7.7, 2.22, 15.36], [-5.81, 1.09, 18.01], [-7.72, -0.02, 19.41], [-7.67, 2.24, 20.59], [-7.7, 4.44, 7.42], [-9.62, 3.33, 8.74], [-9.62, -1.12, 10.02], [-7.7, 4.44, 12.76], [-9.62, 3.33, 14.06], [-9.62, -1.11, 15.36], [-7.74, 4.46, 18.08], [-9.65, 3.37, 19.49], [-9.58, -1.08, 20.91], [-1.92, 1.11, 7.42], [-3.85, -0.01, 8.74], [-3.85, 2.22, 10.02], [-1.92, 1.11, 12.76], [-3.85, -0.0, 14.06], [-3.85, 2.22, 15.36], [-1.92, 1.11, 18.02], [-3.88, 0.01, 19.31], [-3.87, 2.23, 20.68], [-3.85, 4.44, 7.42], [-5.77, 3.33, 8.74], [-5.77, -1.12, 10.02], [-3.85, 4.44, 12.76], [-5.77, 3.33, 14.06], [-5.77, -1.11, 15.36], [-3.88, 4.45, 17.97], [-5.75, 3.32, 19.31], [-5.76, -1.11, 20.65], [-11.55, -2.23, 7.42], [-13.47, 3.33, 8.74], [-0.0, 2.22, 10.02], [-11.55, -2.22, 12.76], [0.0, 0.0, 14.06], [-0.0, 2.22, 15.36], [-11.5, -2.19, 18.16], [-13.41, 3.32, 19.4], [-0.04, 2.21, 20.61], [-0.0, 4.44, 7.42], [-1.92, 3.33, 8.74], [-1.93, 5.55, 10.02], [-0.0, 4.44, 12.76], [-1.92, 3.33, 14.06], [-1.92, 5.56, 15.36], [-13.39, 1.14, 18.07], [-1.96, 3.35, 19.27], [-1.94, 5.55, 20.53], [-8.79, -0.48, 35.78], [-11.33, -0.28, 34.72], [-9.61, 1.82, 34.73], [-10.47, -2.56, 33.6], [-10.46, 0.77, 32.38], [-9.63, -1.52, 31.21], [-7.94, 0.56, 31.21], [-8.78, 2.86, 30.04], [-8.78, -0.48, 28.83], [-11.29, -0.29, 27.63], [-9.65, 1.83, 27.63], [-10.46, -2.55, 26.35], [-10.46, 0.75, 25.24], [-9.61, -1.46, 23.86], [-7.91, 0.54, 24.22], [-8.73, 2.82, 23.19], [-2.05, 1.19, 35.78], [-4.59, 1.39, 34.72], [-2.88, 3.49, 34.73], [-3.73, -0.89, 33.6], [-3.73, 2.44, 32.38], [-2.89, 0.15, 31.21], [-1.2, 2.23, 31.21], [-2.05, 4.52, 30.04], [-2.05, 1.19, 28.83], [-4.58, 1.4, 27.68], [-2.89, 3.48, 27.68], [-3.74, -0.9, 26.54], [-3.74, 2.46, 25.32], [-2.89, 0.17, 24.2], [-1.25, 2.22, 24.22], [-2.08, 4.51, 23.22], [-12.15, 2.02, 35.78], [-1.22, 5.56, 34.72], [-12.98, -2.34, 34.73], [-0.37, 3.27, 33.6], [-0.36, -0.06, 32.38], [-13.0, 0.98, 31.21], [-11.31, 3.06, 31.21], [-12.15, -1.31, 30.04], [-12.15, 2.02, 28.83], [-1.2, 5.57, 27.67], [-12.97, -2.36, 27.65], [-0.35, 3.27, 26.55], [-0.33, -0.06, 25.27], [-13.0, 0.98, 24.19], [-11.31, 3.01, 23.95], [-12.22, -1.32, 23.16], [-5.42, 3.69, 35.78], [-7.96, 3.89, 34.72], [-6.24, -0.68, 34.73], [-7.1, 1.61, 33.6], [-7.1, -1.73, 32.38], [-6.26, 2.65, 31.21], [-4.57, 4.73, 31.21], [-5.42, 0.36, 30.04], [-5.42, 3.69, 28.83], [-7.97, 3.91, 27.65], [-6.27, -0.69, 27.68], [-7.1, 1.6, 26.57], [-7.12, -1.73, 25.28], [-6.23, 2.67, 24.24], [-4.6, 4.74, 24.18], [-5.36, 0.43, 23.12]], "relaxed_positions_A": [[-9.62, 1.11, 7.42], [-11.55, -0.01, 8.74], [-11.55, 2.22, 10.02], [-9.62, 1.11, 12.76], [-11.55, 0.0, 14.06], [-11.55, 2.22, 15.36], [-9.68, 1.14, 18.15], [-11.53, 0.03, 19.48], [-11.56, 2.26, 20.92], [-5.77, 1.11, 7.42], [-7.7, -0.01, 8.74], [-7.7, 2.22, 10.02], [-5.77, 1.11, 12.76], [-7.7, 0.0, 14.06], [-7.7, 2.22, 15.36], [-5.8, 1.12, 17.98], [-7.71, 0.01, 19.38], [-7.67, 2.26, 20.57], [-7.7, 4.44, 7.42], [-9.62, 3.33, 8.74], [-9.62, -1.12, 10.02], [-7.7, 4.44, 12.76], [-9.62, 3.33, 14.06], [-9.62, -1.11, 15.36], [-7.75, 4.48, 18.06], [-9.64, 3.38, 19.46], [-9.56, -1.07, 20.88], [-1.92, 1.11, 7.42], [-3.85, -0.01, 8.74], [-3.85, 2.22, 10.02], [-1.92, 1.11, 12.76], [-3.85, 0.0, 14.06], [-3.85, 2.22, 15.36], [-1.93, 1.14, 17.98], [-3.88, 0.02, 19.28], [-3.87, 2.23, 20.64], [-3.85, 4.44, 7.42], [-5.77, 3.33, 8.74], [-5.77, -1.12, 10.02], [-3.85, 4.44, 12.76], [-5.77, 3.33, 14.06], [-5.77, -1.11, 15.36], [-3.88, 4.46, 17.94], [-5.75, 3.35, 19.28], [-5.75, -1.09, 20.63], [-11.55, -2.23, 7.42], [-13.47, 3.33, 8.74], [-0.0, 2.22, 10.02], [-11.55, -2.22, 12.76], [0.0, 0.0, 14.06], [0.0, 2.22, 15.36], [-11.51, -2.18, 18.14], [-13.42, 3.33, 19.38], [-0.01, 2.21, 20.59], [-0.0, 4.44, 7.42], [-1.92, 3.33, 8.74], [-1.93, 5.55, 10.02], [0.0, 4.44, 12.76], [-1.92, 3.33, 14.06], [-1.92, 5.56, 15.36], [-13.4, 1.15, 18.04], [-1.95, 3.36, 19.25], [-1.94, 5.55, 20.54], [-8.79, -0.48, 35.78], [-11.33, -0.28, 34.72], [-9.61, 1.82, 34.73], [-10.47, -2.57, 33.6], [-10.47, 0.77, 32.38], [-9.63, -1.52, 31.21], [-7.94, 0.56, 31.21], [-8.79, 2.85, 30.04], [-8.78, -0.48, 28.83], [-11.28, -0.29, 27.62], [-9.66, 1.83, 27.62], [-10.46, -2.56, 26.31], [-10.46, 0.75, 25.21], [-9.62, -1.46, 23.82], [-7.91, 0.54, 24.23], [-8.7, 2.82, 23.18], [-2.05, 1.18, 35.78], [-4.59, 1.38, 34.72], [-2.88, 3.49, 34.73], [-3.73, -0.9, 33.6], [-3.73, 2.44, 32.38], [-2.89, 0.14, 31.21], [-1.21, 2.23, 31.21], [-2.05, 4.52, 30.04], [-2.05, 1.19, 28.83], [-4.58, 1.4, 27.67], [-2.88, 3.48, 27.66], [-3.75, -0.9, 26.54], [-3.74, 2.46, 25.3], [-2.88, 0.16, 24.23], [-1.24, 2.23, 24.23], [-2.08, 4.52, 23.22], [-12.16, 2.02, 35.78], [-1.22, 5.55, 34.72], [-12.98, -2.35, 34.73], [-0.37, 3.27, 33.6], [-0.36, -0.06, 32.38], [-13.0, 0.98, 31.21], [-11.31, 3.06, 31.21], [-12.15, -1.31, 30.04], [-12.15, 2.02, 28.83], [-1.2, 5.57, 27.65], [-12.97, -2.37, 27.63], [-0.34, 3.28, 26.54], [-0.32, -0.06, 25.24], [-12.99, 0.98, 24.19], [-11.29, 2.99, 23.87], [-12.24, -1.33, 23.16], [-5.42, 3.68, 35.78], [-7.96, 3.88, 34.72], [-6.24, -0.68, 34.73], [-7.1, 1.6, 33.6], [-7.1, -1.73, 32.38], [-6.26, 2.64, 31.21], [-4.57, 4.73, 31.21], [-5.42, 0.35, 30.04], [-5.42, 3.69, 28.83], [-7.97, 3.91, 27.63], [-6.27, -0.7, 27.67], [-7.12, 1.6, 26.57], [-7.13, -1.73, 25.26], [-6.24, 2.66, 24.27], [-4.61, 4.75, 24.18], [-5.35, 0.44, 23.12]], "largest_force_eV_per_A": 0.038}, "run_times": ["structure search with the learned potential PET-MAD and D3 (127 atoms): 129 s on 16 vCPUs (Intel Xeon).", "r²SCAN+rVV10 relaxation of a slab in our DFT code, 3 runs (63 to 127 atoms): 90 to 649 s each on 16 vCPUs (Intel Xeon).", "r²SCAN+rVV10 single point of a slab in our DFT code (127 atoms): 598 s on 60 vCPUs (Intel Xeon).", "r²SCAN+rVV10 single point of a slab in our DFT code, 2 runs (63 to 64 atoms): 73 to 208 s each on 16 vCPUs (Intel Xeon)."]}